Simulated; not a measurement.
{"formula": "Ti2Rh", "space_group": "Cmcm", "property": "magnetic ground state among collinear orders", "method": {"name": "r²SCAN", "program": "dft", "known_error": "On metals with no moment on V to Ni or in an f shell in our tests, it told rightly whether a magnet has a net moment or is an antiferromagnet in 4 of 7, gave moments to 7 of 18 that have no magnetic order, and made weak magnets' moments several times too large. Its competing phases and elements may have used any of our builds. Put on one zero, their energies agreed within 0.13 meV per atom in nine of ten, but about one magnetic run in fifty ended in another state."}, "notes": ["The moments are spins alone, and a site's is that within a sphere whose radius is about 0.4 of its atom's shortest bond.", "A label such as Ti1 counts that element's sites, in the structure's order."], "caution": "Some of these results are doubtful; see the notes after them.", "values": {"magnetic_order": "ferromagnetic", "kind_of_order_is_decided_in_this_method": false, "net_moment_μB_per_formula_unit": 0.28, "magnetisation_T": 0.071, "site_moments_μB": {"Ti1": -0.03, "Ti2": 0.27}, "spin_polarisation_at_fermi_level_percent": -11, "list_of_orders": [{"order": "parallel spins", "energy_meV_per_magnetic_atom": 0}, {"order": "spins opposed in none of the Ti2–Ti2 pairs at 2.69 Å and all at 6.85 Å", "energy_meV_per_magnetic_atom": 1.7}, {"order": "spins opposed in half of the Ti2–Ti2 pairs at 2.69 Å and none at 6.85 Å", "energy_meV_per_magnetic_atom": 5.2}, {"order": "spins opposed in half of the Ti2–Ti2 pairs at 2.69 Å and all at 6.85 Å", "energy_meV_per_magnetic_atom": 7.8}]}, "structure": {"cell": {"a": 3.139, "b": 13.386, "c": 4.354}, "sites": [["Ti", "4c", 0, 0.0823, 0.25], ["Ti", "4c", 0, 0.7572, 0.25], ["Rh", "4c", 0, 0.4199, 0.25]], "relaxed_in": "r²SCAN", "starting_structure": "a calculated one from the Open Quantum Materials Database"}, "ground_state": {"method": "r²SCAN", "program": "dft", "energy_above_hull_meV_per_atom": 46}, "notes_on_the_results": {"notes": ["By their coarse meshes of k-points, the list's energies can be several meV off.", "The polarisation is averaged over about 0.1 eV, and is negative since it favours the minority spin.", "The crystal lies 46 meV per atom above another structure of this formula, one from the Materials Project in space group I4/mmm.", "The magnetic order is undecided, since the lowest states are too close to rank with confidence. The values are for one of them. DFT often gives a metal weak moments that the real one lacks, so this one's may not be real.", "This is the lowest state found from ten collinear starts. The list's distances and energies, per magnetic atom, are from rougher runs with fewer k-points, on the structure relaxed from parallel spins. With the two compared states relaxed and with the full k-points, the best other state lies 1.4 meV per magnetic atom higher. The list leaves out the state without moments, which lies at +9.7. The atoms that count as magnetic here are half of the Ti."]}}